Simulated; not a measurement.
{"material": "amorphous Ga₀.₆Al₀.₄O₁.₅ on monolayer MoTe₂", "family": "amorphous insulators on monolayer channels", "design": {"channel": "MoTe2", "host": "Ga", "guest": "Al", "share": 0.4, "nitrogen": 0}, "what": "one periodic stack of amorphous Ga₀.₆Al₀.₄O₁.₅ and monolayer MoTe₂, with two interfaces", "formula": "Al27Ga41Mo12H8O106Te24", "method": "A stack is periodic, with one perfect trigonal prismatic sheet of 12 formula units between the two faces of a film of the insulator. The film was melted and quenched alone by the learned potential PET-MAD, with every mass set to 25 u, and four hydrogens on each face, which extra anions balance (two H₂O in an oxide). Restraints kept it within 21 Å, the anions apart, and each hydrogen on an anion near its face. That potential, with D3's dispersion, laid the sheet on the film and set the stack's height. Then r²SCAN+rVV10 relaxed its atoms for up to about eight steps at Γ, and r²SCAN at one other k-point lined up the sheet and the film's middle by the potentials at their atoms. The insulator's edges are medians over 6 cells of the glass alone, which PET-MAD quenched and r²SCAN relaxed. They are from PBE0 with 1/ε∞ of exact exchange, in one snapshot of PET-MAD's zero-point and 300 K vibrations. The sheet is cut from the 2H crystal, as r²SCAN+rVV10 relaxes that. Its edges are the free sheet's in HSE06, each moved as spin–orbit coupling moves r²SCAN's. The code is our DFT code, but for the crystal, the spin–orbit shifts and the glass's ε∞, which are VASP's.", "check_against_measurements": {"summary": "This method failed its check, against 20 barriers for holes by photoemission on MoS₂ and WS₂ of one or more layers. A change of insulator was 1.31 eV off (root mean square), where 0.5 was allowed and predicting no change gives 1.28. The values were 1.0 eV off, and the worst, one each of TiO₂ and ZnO, 2.5 eV. Three changes of channel on silica were 0.95 eV off, against 0.57. Six conduction edges by internal photoemission were from 0.4 eV too low to 1.4 eV too high. These figures are from before hydrogen was tethered to the anions in the melt. The channel's gap, which the barrier for electrons subtracts, is unchecked, as are the density, the permittivity and the bonds.", "properties": {}}, "caveats": ["The barriers rest on the dipoles of the film's faces, which the potential and the assumed amount of hydrogen set, and the standard errors leave that out. The potential feels no long-range field, and nothing keeps a film unpolarised. So a stack's barriers are for the film's middle, between faces whose own can differ by 2 eV. An insulator that is grown on a sheet may meet it quite differently, and its screening of the sheet's gap isn't included.", "A stack has a gap if r²SCAN gives it over 0.3 eV at its one k-point. The others are averaged in, and the mean is unsound if they are the majority.", "By our own rule, a cell is partly crystallised if its cations' strongest Bragg peak is over half a perfect crystal's. Glassy ones have 0.15 to 0.4 of it, and some lie between.", "The hybrid's gaps of these glasses can miss those of real films by about 2 eV either way. Silica's is 9.9 eV against a measured 8.9 (Afanas'ev and Stesmans, 2000).", "The quick quench leaves defects in some films, such as molecules of water, or silicon with under four anions."], "this_stack": {"electron_barrier_ev": 0.341, "hole_barrier_ev": 3.67, "r2scan_gap_at_one_k_point_ev": 1.502}, "mean_of_all_stacks": {"electron_barrier_ev": 0.265, "hole_barrier_ev": 3.745, "percent_with_a_gap": 100.0}, "partly_crystallised": false, "strongest_bragg_peak_of_the_cations": 0.19, "closest_pair_across_without_hydrogen": {"atoms": "Te–O", "angstrom": 3.1}, "hydrogens_on_no_anion": 0, "oxygens_with_two_or_more_hydrogens": 0, "quench_ps": 14.7, "structure_from_learned_potential": {"lattice_angstrom": [[12.271, 0.0, 0.0], [-6.135, 10.627, 0.0], [0.0, 0.0, 25.13]], "sites_fractional": [["Mo", 0.1634, 0.6408, 0.0675], ["Te", 0.8325, 0.3071, 0.9962], ["Te", 0.8289, 0.3074, 0.1375], ["Mo", 0.3304, 0.9762, 0.0675], ["Te", 0.9991, 0.6426, 0.9948], ["Te", 0.9969, 0.6394, 0.1393], ["Mo", 0.164, 0.1413, 0.0677], ["Te", 0.8316, 0.8057, 0.9981], ["Te", 0.8301, 0.8064, 0.1389], ["Mo", 0.3304, 0.4748, 0.0676], ["Te", 0.9973, 0.1411, 0.9964], ["Te", 0.998, 0.1423, 0.1394], ["Mo", 0.4989, 0.8083, 0.0686], ["Te", 0.1634, 0.4741, 0.996], ["Te", 0.1637, 0.4742, 0.1392], ["Mo", 0.4979, 0.3089, 0.0661], ["Te", 0.1633, 0.974, 0.9959], ["Te", 0.1646, 0.9757, 0.1396], ["Mo", 0.663, 0.6396, 0.0677], ["Te", 0.3294, 0.3081, 0.9957], ["Te", 0.3321, 0.3086, 0.1387], ["Mo", 0.8306, 0.975, 0.0682], ["Te", 0.4971, 0.6412, 0.9963], ["Te", 0.4972, 0.6401, 0.1396], ["Mo", 0.6632, 0.1406, 0.0668], ["Te", 0.3332, 0.8098, 0.9978], ["Te", 0.3305, 0.8086, 0.139], ["Mo", 0.8323, 0.4757, 0.0661], ["Te", 0.4975, 0.1417, 0.995], ["Te", 0.4969, 0.1428, 0.1378], ["Mo", 0.9992, 0.8075, 0.0682], ["Te", 0.6655, 0.4753, 0.9945], ["Te", 0.6656, 0.4736, 0.1375], ["Mo", 0.998, 0.3077, 0.0679], ["Te", 0.6636, 0.9735, 0.9962], ["Te", 0.6642, 0.9765, 0.1398], ["Al", 0.7928, 0.6494, 0.5077], ["O", 0.0254, 0.7304, 0.619], ["O", 0.678, 0.0731, 0.7308], ["Ga", 0.8963, 0.33, 0.5022], ["O", 0.0894, 0.2038, 0.6396], ["Al", 0.0784, 0.9476, 0.3606], ["O", 0.8304, 0.1337, 0.6369], ["Al", 0.315, 0.9624, 0.5024], ["Ga", 0.9884, 0.1322, 0.3023], ["O", 0.6464, 0.8512, 0.5473], ["Ga", 0.0336, 0.8089, 0.4731], ["O", 0.067, 0.9543, 0.4297], ["O", 0.2049, 0.4144, 0.7225], ["Al", 0.8897, 0.6749, 0.3819], ["O", 0.2972, 0.4744, 0.3918], ["Al", 0.9454, 0.9373, 0.8476], ["O", 0.5668, 0.1288, 0.8179], ["O", 0.9118, 0.9736, 0.2591], ["Ga", 0.5807, 0.2521, 0.6769], ["O", 0.7516, 0.2489, 0.3474], ["Ga", 0.0388, 0.4097, 0.2909], ["O", 0.533, 0.2861, 0.7395], ["O", 0.4278, 0.6901, 0.5745], ["O", 0.8796, 0.4594, 0.594], ["O", 0.0127, 0.4064, 0.3654], ["O", 0.3962, 0.9232, 0.7641], ["O", 0.1599, 0.6468, 0.8944], ["Al", 0.3666, 0.4719, 0.3294], ["Al", 0.2516, 0.9104, 0.7642], ["Ga", 0.2717, 0.3483, 0.4411], ["O", 0.2628, 0.4581, 0.6192], ["O", 0.9529, 0.1974, 0.7496], ["Ga", 0.2776, 0.3678, 0.5667], ["Ga", 0.8, 0.9017, 0.5215], ["O", 0.6324, 0.4029, 0.6362], ["O", 0.7501, 0.3452, 0.888], ["O", 0.313, 0.0968, 0.4761], ["O", 0.4994, 0.0797, 0.667], ["O", 0.4738, 0.0037, 0.4872], ["O", 0.4581, 0.4322, 0.5736], ["Ga", 0.4988, 0.424, 0.7624], ["O", 0.6936, 0.484, 0.5215], ["Ga", 0.0164, 0.6091, 0.5707], ["Ga", 0.7383, 0.2472, 0.8335], ["Ga", 0.5721, 0.6986, 0.3314], ["O", 0.8068, 0.3438, 0.7726], ["O", 0.0638, 0.09, 0.8329], ["Ga", 0.9558, 0.1487, 0.5916], ["O", 0.3671, 0.1269, 0.2951], ["Ga", 0.4449, 0.1717, 0.793], ["O", 0.524, 0.5326, 0.3513], ["O", 0.3848, 0.285, 0.8089], ["Ga", 0.8312, 0.5286, 0.7716], ["O", 0.0912, 0.9292, 0.5294], ["O", 0.3064, 0.6713, 0.4735], ["O", 0.7317, 0.2527, 0.6632], ["O", 0.1137, 0.0812, 0.3209], ["Al", 0.0783, 0.7154, 0.6825], ["O", 0.611, 0.1944, 0.2509], ["O", 0.1713, 0.3167, 0.8234], ["O", 0.3547, 0.8661, 0.2744], ["Al", 0.335, 0.4862, 0.6815], ["O", 0.3227, 0.9968, 0.5706], ["O", 0.081, 0.2908, 0.279], ["Al", 0.5301, 0.0494, 0.4198], ["O", 0.1167, 0.515, 0.7857], ["Ga", 0.885, 0.3179, 0.6215], ["O", 0.9326, 0.8118, 0.341], ["O", 0.9522, 0.661, 0.5167], ["O", 0.8535, 0.7138, 0.4438], ["O", 0.9037, 0.3909, 0.2546], ["Al", 0.6572, 0.0628, 0.6553], ["Al", 0.5521, 0.9954, 0.7779], ["Al", 0.5411, 0.4642, 0.5125], ["O", 0.8406, 0.7854, 0.5508], ["O", 0.982, 0.3597, 0.685], ["O", 0.0458, 0.4783, 0.4797], ["O", 0.1977, 0.8745, 0.6969], ["O", 0.2012, 0.8333, 0.4657], ["O", 0.8308, 0.4055, 0.4361], ["O", 0.6032, 0.8937, 0.6531], ["O", 0.5335, 0.7478, 0.3993], ["O", 0.4067, 0.6276, 0.3003], ["Al", 0.1476, 0.0994, 0.6648], ["Ga", 0.3639, 0.6495, 0.4132], ["O", 0.433, 0.3683, 0.4655], ["Al", 0.1988, 0.545, 0.5095], ["O", 0.3474, 0.6586, 0.8165], ["O", 0.5651, 0.2117, 0.4275], ["O", 0.3109, 0.2387, 0.3876], ["Ga", 0.7042, 0.35, 0.386], ["O", 0.6158, 0.629, 0.5072], ["O", 0.521, 0.2395, 0.5573], ["Ga", 0.3132, 0.7112, 0.2963], ["O", 0.6884, 0.6719, 0.2828], ["O", 0.8828, 0.2109, 0.4549], ["Ga", 0.5126, 0.8671, 0.5876], ["O", 0.4288, 0.5244, 0.7859], ["O", 0.1613, 0.5987, 0.5686], ["O", 0.9414, 0.0574, 0.5311], ["O", 0.1601, 0.6284, 0.6755], ["Al", 0.5678, 0.6885, 0.5606], ["O", 0.608, 0.6499, 0.6257], ["Ga", 0.7464, 0.7211, 0.7792], ["Al", 0.3395, 0.9724, 0.3152], ["O", 0.4483, 0.4383, 0.6891], ["Al", 0.988, 0.7287, 0.8281], ["O", 0.1612, 0.5776, 0.268], ["Ga", 0.3535, 0.1619, 0.579], ["O", 0.8116, 0.1153, 0.273], ["O", 0.0209, 0.9608, 0.6428], ["O", 0.8215, 0.14, 0.8379], ["Al", 0.6772, 0.9003, 0.4029], ["Al", 0.5479, 0.4843, 0.634], ["O", 0.9254, 0.1217, 0.3707], ["O", 0.3952, 0.6483, 0.6835], ["O", 0.8303, 0.9037, 0.797], ["Ga", 0.9956, 0.5103, 0.4147], ["Ga", 0.577, 0.13, 0.5353], ["Ga", 0.2878, 0.6548, 0.6247], ["O", 0.2505, 0.4301, 0.5042], ["O", 0.2704, 0.0551, 0.7885], ["Ga", 0.9996, 0.2015, 0.8192], ["O", 0.2702, 0.6974, 0.3681], ["O", 0.0318, 0.6707, 0.3961], ["Al", 0.2756, 0.199, 0.3204], ["O", 0.6317, 0.699, 0.8434], ["Ga", 0.945, 0.1015, 0.4475], ["Al", 0.215, 0.1797, 0.7958], ["O", 0.5755, 0.3332, 0.3416], ["Ga", 0.7067, 0.384, 0.5724], ["Ga", 0.8259, 0.2337, 0.727], ["Ga", 0.221, 0.8058, 0.3954], ["O", 0.6029, 0.0399, 0.5844], ["O", 0.2991, 0.1229, 0.6487], ["Ga", 0.3358, 0.9628, 0.6452], ["O", 0.9731, 0.3015, 0.5635], ["O", 0.6755, 0.534, 0.7686], ["Ga", 0.1978, 0.6635, 0.8245], ["Ga", 0.256, 0.4773, 0.794], ["Al", 0.5255, 0.2514, 0.2807], ["Ga", 0.8751, 0.2408, 0.3836], ["Ga", 0.6374, 0.5042, 0.3137], ["Al", 0.0809, 0.2629, 0.7041], ["O", 0.9044, 0.5666, 0.8379], ["Ga", 0.8193, 0.827, 0.2993], ["Al", 0.0616, 0.5064, 0.7198], ["Al", 0.5075, 0.6997, 0.8003], ["Ga", 0.9949, 0.8553, 0.5904], ["O", 0.2383, 0.2036, 0.5516], ["O", 0.5452, 0.3962, 0.2508], ["O", 0.7788, 0.5342, 0.3534], ["Ga", 0.7676, 0.2434, 0.2726], ["O", 0.3275, 0.3431, 0.2898], ["O", 0.1205, 0.1939, 0.4554], ["O", 0.8038, 0.9335, 0.4483], ["Ga", 0.154, 0.0812, 0.4913], ["O", 0.1447, 0.7753, 0.8013], ["O", 0.1583, 0.1715, 0.7288], ["O", 0.5885, 0.8903, 0.8144], ["O", 0.7108, 0.8659, 0.3363], ["O", 0.3572, 0.8313, 0.6199], ["O", 0.6505, 0.0236, 0.4058], ["O", 0.962, 0.578, 0.7196], ["Al", 0.7485, 0.9675, 0.8315], ["O", 0.9881, 0.8361, 0.8722], ["O", 0.8984, 0.729, 0.7713], ["O", 0.8315, 0.9577, 0.8914], ["O", 0.3968, 0.9693, 0.3799], ["Ga", 0.568, 0.7421, 0.6773], ["Ga", 0.4238, 0.2273, 0.4315], ["O", 0.7382, 0.2696, 0.534], ["O", 0.1838, 0.8959, 0.3426], ["O", 0.6178, 0.7341, 0.7439], ["H", 0.8528, 0.9867, 0.238], ["H", 0.1151, 0.6044, 0.2454], ["H", 0.7466, 0.0442, 0.2925], ["H", 0.4609, 0.3889, 0.2556], ["H", 0.6039, 0.6197, 0.861], ["H", 0.2379, 0.6947, 0.9135], ["H", 0.8121, 0.4322, 0.8766], ["H", 0.7873, 0.8843, 0.9139]]}, "structure_after_r2scan": {"lattice_angstrom": [[12.271, 0.0, 0.0], [-6.135, 10.627, 0.0], [0.0, 0.0, 25.13]], "sites_fractional": [["Mo", 0.1831, 0.5632, 0.0715], ["Te", 0.8546, 0.2348, 0.0016], ["Te", 0.8552, 0.2359, 0.1414], ["Mo", 0.3546, 0.9058, 0.0717], ["Te", 0.0199, 0.5675, 0.9985], ["Te", 0.0209, 0.5693, 0.1429], ["Mo", 0.1867, 0.0641, 0.0718], ["Te", 0.8542, 0.7351, 0.0022], ["Te", 0.8578, 0.7364, 0.1425], ["Mo", 0.3553, 0.4065, 0.0725], ["Te", 0.0244, 0.0693, 0.0001], ["Te", 0.0267, 0.0724, 0.1435], ["Mo", 0.5249, 0.7325, 0.074], ["Te", 0.1892, 0.402, 0.999], ["Te", 0.1881, 0.4025, 0.1448], ["Mo", 0.5278, 0.2358, 0.0725], ["Te", 0.1893, 0.9023, 0.9982], ["Te", 0.189, 0.9014, 0.1444], ["Mo", 0.6845, 0.5654, 0.0733], ["Te", 0.3573, 0.2363, 0.0024], ["Te", 0.3563, 0.2347, 0.1421], ["Mo", 0.8572, 0.9066, 0.0728], ["Te", 0.5225, 0.5686, 0.0006], ["Te", 0.5211, 0.5672, 0.1459], ["Mo", 0.6842, 0.0652, 0.0725], ["Te", 0.357, 0.7345, 0.0038], ["Te", 0.3525, 0.7339, 0.1424], ["Mo", 0.8545, 0.4057, 0.0715], ["Te", 0.5225, 0.0694, 0.9994], ["Te", 0.5199, 0.0664, 0.1445], ["Mo", 0.0271, 0.7367, 0.071], ["Te", 0.6883, 0.4039, 0.9998], ["Te", 0.6909, 0.4025, 0.1447], ["Mo", 0.0266, 0.2369, 0.0717], ["Te", 0.6857, 0.8993, 0.0029], ["Te", 0.6893, 0.9026, 0.1451], ["Al", 0.7894, 0.6641, 0.5082], ["O", 0.023, 0.7455, 0.6194], ["O", 0.6743, 0.09, 0.7277], ["Ga", 0.8904, 0.3451, 0.4998], ["O", 0.0876, 0.2255, 0.6365], ["Al", 0.0671, 0.961, 0.3609], ["O", 0.8267, 0.149, 0.6342], ["Al", 0.3068, 0.978, 0.5017], ["Ga", 0.9711, 0.1391, 0.3006], ["O", 0.6428, 0.8645, 0.5456], ["Ga", 0.0273, 0.8255, 0.4732], ["O", 0.0574, 0.9706, 0.4302], ["O", 0.19, 0.442, 0.7215], ["Al", 0.8814, 0.6858, 0.382], ["O", 0.2872, 0.4883, 0.3927], ["Al", 0.9447, 0.9512, 0.8466], ["O", 0.5686, 0.1478, 0.8171], ["O", 0.8973, 0.9799, 0.2597], ["Ga", 0.574, 0.2648, 0.6735], ["O", 0.7394, 0.2597, 0.3478], ["Ga", 0.0233, 0.4173, 0.2888], ["O", 0.5307, 0.2975, 0.7372], ["O", 0.4252, 0.702, 0.573], ["O", 0.8746, 0.475, 0.5922], ["O", 0.0015, 0.4148, 0.3638], ["O", 0.3962, 0.9468, 0.7633], ["O", 0.1868, 0.7104, 0.8947], ["Al", 0.355, 0.4846, 0.3298], ["Al", 0.2493, 0.9288, 0.7616], ["Ga", 0.2652, 0.3636, 0.4421], ["O", 0.2717, 0.4808, 0.6251], ["O", 0.95, 0.2148, 0.7463], ["Ga", 0.2736, 0.3869, 0.5702], ["Ga", 0.7973, 0.9155, 0.5207], ["O", 0.6287, 0.4178, 0.6343], ["O", 0.7883, 0.3569, 0.8905], ["O", 0.306, 0.1131, 0.4757], ["O", 0.4954, 0.0927, 0.6635], ["O", 0.4646, 0.0167, 0.4859], ["O", 0.455, 0.4494, 0.5717], ["Ga", 0.4977, 0.4358, 0.7587], ["O", 0.6896, 0.4984, 0.5205], ["Ga", 0.0136, 0.6244, 0.5705], ["Ga", 0.7423, 0.2607, 0.833], ["Ga", 0.5619, 0.7104, 0.3323], ["O", 0.8021, 0.3575, 0.771], ["O", 0.0605, 0.103, 0.8275], ["Ga", 0.9524, 0.1662, 0.5889], ["O", 0.3523, 0.14, 0.2957], ["Ga", 0.4431, 0.186, 0.7913], ["O", 0.5117, 0.5436, 0.3526], ["O", 0.3846, 0.3033, 0.8064], ["Ga", 0.832, 0.5395, 0.7698], ["O", 0.0877, 0.9455, 0.5295], ["O", 0.2983, 0.6867, 0.4735], ["O", 0.7261, 0.2667, 0.6599], ["O", 0.0997, 0.0929, 0.3214], ["Al", 0.078, 0.7279, 0.6825], ["O", 0.5929, 0.2004, 0.2539], ["O", 0.166, 0.3303, 0.8213], ["O", 0.3396, 0.8762, 0.2741], ["Al", 0.3422, 0.5105, 0.6921], ["O", 0.3159, 0.012, 0.5701], ["O", 0.0631, 0.2967, 0.2771], ["Al", 0.5215, 0.0629, 0.4185], ["O", 0.1139, 0.5369, 0.7889], ["Ga", 0.881, 0.3344, 0.6192], ["O", 0.9226, 0.8228, 0.3422], ["O", 0.9494, 0.6772, 0.517], ["O", 0.8496, 0.728, 0.4443], ["O", 0.8861, 0.3981, 0.2543], ["Al", 0.6541, 0.0787, 0.6521], ["Al", 0.5523, 0.0143, 0.7765], ["Al", 0.5369, 0.4786, 0.5107], ["O", 0.8381, 0.8004, 0.5515], ["O", 0.977, 0.3754, 0.6824], ["O", 0.041, 0.4926, 0.4779], ["O", 0.1982, 0.89, 0.6941], ["O", 0.1935, 0.8492, 0.4644], ["O", 0.8249, 0.4178, 0.4357], ["O", 0.602, 0.9106, 0.6501], ["O", 0.5244, 0.7605, 0.4005], ["O", 0.3973, 0.6413, 0.3016], ["Al", 0.1486, 0.1239, 0.6629], ["Ga", 0.3542, 0.6635, 0.413], ["O", 0.4281, 0.3838, 0.4638], ["Al", 0.192, 0.5585, 0.509], ["O", 0.3466, 0.6706, 0.8179], ["O", 0.5577, 0.2254, 0.4286], ["O", 0.299, 0.2512, 0.3874], ["Ga", 0.6956, 0.3629, 0.3862], ["O", 0.6144, 0.6441, 0.5059], ["O", 0.5167, 0.2533, 0.5562], ["Ga", 0.3014, 0.7219, 0.2949], ["O", 0.677, 0.6811, 0.2846], ["O", 0.8759, 0.2231, 0.4543], ["Ga", 0.5089, 0.8805, 0.5846], ["O", 0.4115, 0.5355, 0.7704], ["O", 0.1554, 0.6087, 0.569], ["O", 0.9383, 0.0715, 0.53], ["O", 0.1633, 0.6453, 0.6754], ["Al", 0.565, 0.7019, 0.5592], ["O", 0.607, 0.665, 0.6241], ["Ga", 0.7434, 0.731, 0.7774], ["Al", 0.3277, 0.9858, 0.3139], ["O", 0.4452, 0.4475, 0.6867], ["Al", 0.9867, 0.7429, 0.825], ["O", 0.1503, 0.5842, 0.2687], ["Ga", 0.3498, 0.1787, 0.5781], ["O", 0.7958, 0.1222, 0.2754], ["O", 0.0223, 0.9823, 0.6421], ["O", 0.817, 0.1478, 0.8332], ["Al", 0.6686, 0.9125, 0.4034], ["Al", 0.5437, 0.4988, 0.632], ["O", 0.9146, 0.1316, 0.3703], ["O", 0.3998, 0.6727, 0.6848], ["O", 0.8266, 0.9116, 0.7963], ["Ga", 0.9896, 0.5219, 0.4127], ["Ga", 0.5717, 0.1443, 0.5326], ["Ga", 0.2879, 0.6636, 0.6246], ["O", 0.2456, 0.4452, 0.5064], ["O", 0.2677, 0.0742, 0.7849], ["Ga", 0.9939, 0.2114, 0.8156], ["O", 0.2615, 0.711, 0.3676], ["O", 0.0236, 0.6816, 0.3945], ["Al", 0.2607, 0.2121, 0.3199], ["O", 0.6175, 0.7039, 0.8386], ["Ga", 0.9391, 0.1145, 0.4457], ["Al", 0.2136, 0.1986, 0.793], ["O", 0.5616, 0.3433, 0.3435], ["Ga", 0.7016, 0.3972, 0.5708], ["Ga", 0.8215, 0.2502, 0.7244], ["Ga", 0.2115, 0.8188, 0.3942], ["O", 0.5986, 0.0536, 0.5811], ["O", 0.3003, 0.1487, 0.648], ["Ga", 0.3338, 0.9724, 0.6426], ["O", 0.9689, 0.318, 0.5612], ["O", 0.6722, 0.5451, 0.7678], ["Ga", 0.2025, 0.6893, 0.8252], ["Ga", 0.2451, 0.4925, 0.7957], ["Al", 0.5107, 0.2627, 0.2819], ["Ga", 0.8629, 0.2494, 0.3829], ["Ga", 0.6249, 0.5148, 0.3152], ["Al", 0.0769, 0.286, 0.7005], ["O", 0.905, 0.5814, 0.836], ["Ga", 0.8083, 0.8354, 0.2999], ["Al", 0.0701, 0.5206, 0.7196], ["Al", 0.5023, 0.7134, 0.7951], ["Ga", 0.9937, 0.8719, 0.5912], ["O", 0.2353, 0.2223, 0.5514], ["O", 0.5398, 0.4104, 0.2516], ["O", 0.7659, 0.5442, 0.3556], ["Ga", 0.7514, 0.2499, 0.2722], ["O", 0.3143, 0.3567, 0.2899], ["O", 0.1137, 0.2106, 0.4559], ["O", 0.7968, 0.9465, 0.448], ["Ga", 0.1476, 0.0986, 0.4921], ["O", 0.1421, 0.7912, 0.7966], ["O", 0.1616, 0.2015, 0.7257], ["O", 0.5854, 0.9034, 0.81], ["O", 0.7021, 0.8768, 0.3375], ["O", 0.3534, 0.8419, 0.6165], ["O", 0.6423, 0.0362, 0.4063], ["O", 0.964, 0.5887, 0.7185], ["Al", 0.744, 0.9756, 0.8297], ["O", 0.9903, 0.8513, 0.8689], ["O", 0.8952, 0.7391, 0.7678], ["O", 0.8335, 0.9745, 0.8886], ["O", 0.3893, 0.9849, 0.3782], ["Ga", 0.5717, 0.7616, 0.6748], ["Ga", 0.4159, 0.2417, 0.4291], ["O", 0.7335, 0.2831, 0.5329], ["O", 0.1737, 0.9105, 0.3436], ["O", 0.6179, 0.7467, 0.7412], ["H", 0.8401, 0.9856, 0.2345], ["H", 0.1156, 0.6052, 0.238], ["H", 0.7297, 0.0492, 0.2936], ["H", 0.4585, 0.4085, 0.2509], ["H", 0.5968, 0.6401, 0.8652], ["H", 0.2561, 0.7118, 0.9137], ["H", 0.8363, 0.4445, 0.877], ["H", 0.7974, 0.9273, 0.921]]}, "definitions": "The barrier for holes is the channel's valence edge less the insulator's, and that for electrons is the insulator's conduction edge less the channel's. By our own rule, the glass's valence edge passes over one filled level for every 20 anions, which in oxides usually puts it 0.2 to 0.7 eV under the highest, and with nitrogen can put it further. Its conduction edge passes over up to as many empty levels that are spread over fewer than ten atoms.", "run_times": ["r²SCAN and HSE06 on the channel in our DFT code, 2 runs (3 to 12 atoms): 17 to 235 s each on 16 vCPUs (AMD EPYC, Intel Xeon).", "melt, quench and vibrations of the glass with PET-MAD, 6 runs (125 atoms): 1,431 to 3,516 s each on 4 vCPUs (AMD EPYC, Intel Xeon).", "r²SCAN relaxation of the glass in our DFT code, 6 runs (125 atoms): 185 to 654 s each on 16 vCPUs (AMD EPYC, Intel Xeon).", "levels of the glass in our DFT code, once with HSE06 and twice with dielectric-dependent PBE0, 6 runs (125 atoms): 289 to 630 s each on 16 vCPUs (AMD EPYC, Intel Xeon).", "melt and quench of the film with PET-MAD, 16 runs (182 atoms): 1,512 to 4,133 s each on 4 vCPUs (AMD EPYC, Intel Xeon).", "relaxation of the sheet on the film with PET-MAD and D3, 16 runs (218 atoms): 268 to 1,009 s each on 4 vCPUs (AMD EPYC, Intel Xeon).", "r²SCAN+rVV10 relaxation of the stack in our DFT code, 16 runs (218 atoms): 98 to 189 s each on 16 vCPUs (AMD EPYC, Intel Xeon)."]}